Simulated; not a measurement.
{"formula": "SrSiO3", "space_group": "P-1", "property": "relaxed structure and formation energy", "method": {"name": "r²SCAN", "program": "dft", "known_error": "On oxides and halides in our tests, it missed measured formation enthalpies by 0.07 eV per atom and volumes by 1% on average. Its competing phases and elements may have used one too. Put on one zero, their energies agreed within 0.13 meV per atom in nine of ten, but about one magnetic run in fifty ended in another state."}, "notes": ["A learned potential took the relaxation's first steps, and DFT finished it. No distortion of lower symmetry was looked for, except any that an order of spins or orbitals brings, so the crystal may be unstable against one.", "The hull is built from a list of measured and predicted phases of these elements, in the same method. Most of those were relaxed by a learned potential and then loosely by DFT, which in a few left the potential's cell as it was.", "A label such as Sr1 counts that element's sites, in the structure's order.", "The formation energy is relative to fcc Sr (ferromagnetic in r²SCAN, unlike the real metal; the moments lower that metal by about 8 meV per Sr atom), diamond Si and O₂ molecules.", "A real form can lie above another if it is made at high pressure or temperature. DFT can also misrank two forms, as r²SCAN puts rutile above anatase, and hcp Co above bcc.", "The gap in r²SCAN is typically 20 to 30% too narrow, by our tests."], "structure": {"cell": {"a": 6.944, "b": 6.957, "c": 9.705, "alpha": 69.54, "beta": 83.24, "gamma": 75.49}, "sites": [["Sr", "2i", 0.0789, 0.4124, 0.3373], ["Sr", "2i", 0.2402, 0.251, 0.9976], ["Sr", "2i", 0.4127, 0.7704, 0.349], ["Si", "2i", 0.0445, 0.0179, 0.7044], ["Si", "2i", 0.2691, 0.7698, 0.9786], ["Si", "2i", 0.3849, 0.6636, 0.7071], ["O", "2i", 0.0318, 0.7413, 0.3943], ["O", "2i", 0.1335, 0.6034, 0.0554], ["O", "2i", 0.1363, 0.1009, 0.2611], ["O", "2i", 0.1373, 0.9937, 0.862], ["O", "2i", 0.2342, 0.8939, 0.622], ["O", "2i", 0.2731, 0.4756, 0.7377], ["O", "2i", 0.3822, 0.8371, 0.0824], ["O", "2i", 0.4254, 0.3718, 0.4004], ["O", "2i", 0.4403, 0.6866, 0.8612]], "relaxed_in": "r²SCAN", "before_relaxation": {"source": "a calculated one from the Materials Project", "space_group": "P-1", "cell": {"a": 6.945, "b": 6.955, "c": 9.713, "alpha": 69.57, "beta": 83.49, "gamma": 75.56}, "sites": [["Sr", "2i", 0.079, 0.4109, 0.3381], ["Sr", "2i", 0.2407, 0.2522, 0.9976], ["Sr", "2i", 0.4152, 0.7709, 0.3487], ["Si", "2i", 0.0432, 0.019, 0.7051], ["Si", "2i", 0.2689, 0.7706, 0.9793], ["Si", "2i", 0.3843, 0.6648, 0.7076], ["O", "2i", 0.0335, 0.7403, 0.3941], ["O", "2i", 0.1334, 0.6039, 0.0559], ["O", "2i", 0.1373, 0.1004, 0.2607], ["O", "2i", 0.1369, 0.9947, 0.8626], ["O", "2i", 0.233, 0.8953, 0.6232], ["O", "2i", 0.2729, 0.4764, 0.7375], ["O", "2i", 0.3829, 0.8378, 0.0829], ["O", "2i", 0.4264, 0.3698, 0.3997], ["O", "2i", 0.4394, 0.6875, 0.8621]]}}, "values": {"formation_energy_eV_per_atom": -3.254, "energy_above_hull_meV_per_atom": 16, "cohesive_energy_eV_per_atom": 6.25, "band_gap_eV": 5.15, "gap_is_direct": true, "least_direct_gap_eV": 5.15, "density_g_per_cm3": 3.84, "volume_Å3_per_atom": 14.17, "magnetic_order": "none", "dimensions_of_bonding": 3, "is_polar": false, "nearest_neighbours_Å": {"Si–O": 1.6, "Sr–O": 2.45}, "neighbours": {"Sr1": "6 O at 2.45 to 2.62 Å [SrO₆ octahedron, angles 81 to 100°; 1 more O at 3.31 Å]", "Sr2": "8 O at 2.48 to 2.93 Å [2 more O at 3.38 to 3.43 Å]", "Sr3": "7 O (6 at 2.49 to 2.68 and 1 at 3.10 Å)", "Si1, Si2 and Si3": "4 O at 1.60 to 1.69 Å [SiO₄ tetrahedron, angles 101 to 118°]", "O1, O2, O3, O6, O7 and O8": "1 Si at 1.60 to 1.61 Å and 3 Sr at 2.45 to 2.68 Å", "O4, O5 and O9": "2 Si at 1.66 to 1.69 Å (124 to 126° apart) and 1 Sr at 2.82 to 3.10 Å"}, "shortest_distances_of_other_pairs_Å": {"Si–Si": 2.95, "Sr–Si": 3.17, "Sr–Sr": 3.72}, "lowest_mixture_of_other_formulas": [{"formula": "Sr2SiO4", "space_group": "P2_1/c", "share_of_atoms": 0.7, "formation_energy_eV_per_atom": -3.296, "structure_is_from": "the Materials Project"}, {"formula": "SiO2", "space_group": "P3_221", "share_of_atoms": 0.3, "formation_energy_eV_per_atom": -3.021, "structure_is_from": "the Materials Project"}], "energy_above_that_mixture_meV_per_atom": -41}, "measured": ["Measured on SrSiO3 (hexagonal Sr3Si3O9): density 3.65 g/cm³ (single crystal).", "Measured on SrSiO3 (monoclinic, C2/c): density 3.65 g/cm³.", "Measured on SrSiO3 (C2/c): formation enthalpy -1633.9 kJ/mol (298 K).", "Measured on SrSiO3 (C2/c): formation enthalpy -390.6 kcal/mol.", "Measured on SrSiO3 (C2/c): volume 14.92 Å³/atom (293 K, diffraction).", "Measured on SrSiO3 (C2/c): volume 14.87 Å³/atom (293 K, diffraction)."], "notes_on_the_results": {"notes": ["Through its 6 O, Sr1 shares edges with 4 Sr, and corners with 4 Sr (Sr–O–Sr 116 to 131°) and 6 Si. Through its 8 O, Sr2 shares edges with 6 Sr and 2 Si, and corners with 6 Si. Through its 7 O, Sr3 shares edges with 4 Sr and 3 Si, and corners with 4 Sr and 2 Si. Through its 4 O, Si1 shares an edge with 1 Sr, and corners with 6 Sr and 2 Si (Si–O–Si 124 to 126°). Through their 4 O, Si2 and Si3 each share edges with 2 Sr, and corners with 4 Sr and 2 Si (Si–O–Si 124 to 126°).", "The crystal lies 16 meV per atom above another structure of this formula, a measured one (COD 2006166) in space group C2/c. That structure has a formation energy of −3.271 eV per atom and 14.9 Å³ per atom, and is listed with 30 atoms in its primitive cell. On its own mesh of k-points, that structure's gap is 5.3 eV in r²SCAN.", "The relaxed crystal is itself among the listed phases, one from the Materials Project, and the Materials Project or the COD lists a sample in its space group.", "No moments survive from a start with parallel spins.", "The band gap is direct, at Γ."]}, "run_times": {"relaxation_and_ground_state": ["r²SCAN single point (30 atoms, 24 k-points, spin-polarised): 35 s on 4 vCPUs (Intel Xeon Platinum 8488C).", "r²SCAN single point (30 atoms, 120 k-points): 3 s on one H100 GPU.", "r²SCAN relaxation (30 atoms, 24 k-points, 5 steps): 3 s on one H100 GPU.", "r²SCAN single point with band energies (30 atoms, 24 k-points, bands at 104 k-points): 15 s on 16 vCPUs (AMD EPYC).", "r²SCAN single point with band energies (30 atoms, 24 k-points, bands at 45 k-points): 47 s on 4 vCPUs (Intel Xeon Platinum 8488C).", "Together these used 9.5 vCPU-minutes and 6 s of an H100."]}}